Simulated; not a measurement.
{"formula": "C21H15BiO6", "space_group": "R3", "property": "orbital make-up of the electronic states", "method": {"name": "r²SCAN+rVV10, with Löwdin's projections of the states", "program": "our DFT code", "known_error": "In our tests on 61 crystals, our DFT code and VASP agreed within 0.05 eV on a centre and 1 point on a share nine times in ten, but another choice of orbitals often changes a share by 10 to 60% of itself, and typically moves a centre by 0.1 eV, or by 0.3 for an early metal's d and 0.7 for a metal's p."}, "notes": ["Our DFT code projects the states on free atoms' orbitals, made orthogonal by Löwdin's method, and our own script averages over energy, so counts and shares are approximate.", "A shell's centre is the mean energy of the middle 80% of its filled states, over all its element's atoms, and its marks are the means around their 10% and 90% points. Its count includes its share of the bonds, so a formally empty shell has one too.", "What a shell has below the lowest energy that is counted, as in the 2s bands of N, O and F, is left out, so its count can be short.", "Energies are from the valence-band top, and states are counted down to −12 eV, or −17 for Bi 6s. A shell may have gaps between its marks, so its centre is a mean and needn't be a level. Weight in a distant band can pull a mark far out, and the centre too.", "The shares of the highest filled and the lowest empty state are means over any states that are degenerate with them. Those within 0.3 eV can differ, since a flatter band nearby can outweigh that state.", "The rest of the states lies in shells that aren't named, such as most elements' outer s, or in no orbital, as between the atoms.", "These states are calculated without spin–orbit coupling, which would split Bi 6p.", "The remaining notes are on the crystal's structure and ground state.", "In a crystal of molecules, the gap in r²SCAN+rVV10 was typically 35 to 45% narrower than by G₀W₀ in our tests."], "values": {"filled_shells": {"H 1s": {"electrons_per_atom": 0.7, "centre_eV": -5.04, "lower_mark_eV": -9.2, "upper_mark_eV": -2.3}, "C 2p": {"electrons_per_atom": 2.7, "centre_eV": -4.1, "lower_mark_eV": -8.9, "upper_mark_eV": -0.4}, "Bi 6s": {"electrons_per_atom": 1.9, "centre_eV": -8.37, "lower_mark_eV": -11.0, "upper_mark_eV": -1.5}, "Bi 6p": {"electrons_per_atom": 1.3, "centre_eV": -3.63, "lower_mark_eV": -7.4, "upper_mark_eV": -1.4}, "O 2p": {"electrons_per_atom": 4.7, "centre_eV": -3.29, "lower_mark_eV": -7.0, "upper_mark_eV": -0.8}}, "shares_within_0.3_eV_of_the_valence_band_top_percent": {"C 2p": 90, "O 2p": 9, "the rest": 1}, "shares_within_0.3_eV_of_the_conduction_band_bottom_percent": {"C 2p": 77, "O 2p": 17, "Bi 6p": 3, "the rest": 4}, "shares_of_the_highest_filled_state_percent": {"C 2p": 95, "O 2p": 5}, "shares_of_the_lowest_empty_state_percent": {"C 2p": 78, "O 2p": 16, "Bi 6p": 1, "the rest": 4}}, "structure": {"cell": {"a": 19.315, "c": 3.913}, "sites": [["H", "9b", 0.0129, 0.3964, -0.0032], ["H", "9b", 0.0436, 0.7886, 0.7795], ["H", "9b", 0.1138, 0.5383, 0.1072], ["H", "9b", 0.099, 0.705, 1], ["H", "9b", 0.1332, 0.4588, 0.5508], ["C", "9b", 0.0332, 0.5617, 0.3946], ["C", "9b", 0.0537, 0.5133, 0.2072], ["C", "9b", 0.1036, 0.3365, 0.4781], ["C", "9b", 0.1357, 0.7583, 0.8505], ["C", "9b", 0.1505, 0.0845, 0.2567], ["C", "9b", 0.1501, 0.4139, 0.5983], ["C", "9b", 0.2152, 0.7805, 0.7844], ["Bi", "3a", 0, 0, 0.5549], ["O", "9b", 0.0947, 0.0156, 0.1479], ["O", "9b", 0.1348, 0.1198, 0.487]], "relaxed_in": "r²SCAN+rVV10", "starting_structure": "a measured one from the Crystallography Open Database"}, "ground_state": {"method": "r²SCAN+rVV10", "program": "our DFT code", "energy_above_hull_meV_per_atom": 173, "magnetic_order": "none"}, "notes_on_the_results": {"notes": ["The remaining notes are on the crystal's structure and ground state.", "Its volume ends 7% smaller than in the measured structure from which it began. The calculation leaves out thermal and zero-point expansion."]}, "run_times": {"this_property": ["Our DFT code, r²SCAN+rVV10 single point with density of states (43 atoms, 7×7×7 k-mesh, 15×15×15 k-mesh for the density of states): 7.4 min on 16 vCPUs (AMD EPYC)."]}}